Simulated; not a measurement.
{"formula": "K3PaSn2S6", "space_group": "C2/m", "property": "band gap", "method": {"name": "HSE06, without phonons or spin–orbit coupling, but for the values that name the coupling", "program": "dft", "known_error": "In our three tests on gaps that end in an empty f level, HSE06 without spin–orbit coupling lay 0 to 1.1 eV above the measured optical gap."}, "notes": ["The change that spin–orbit coupling makes to the gap is from HSE06 made self-consistent with it.", "Coordinates of k are in the reciprocal axes of the conventional cell.", "The remaining notes are on the crystal's structure and ground state.", "Few compounds of Pa have been made, so a missing competing phase is likelier than usual."], "structure": {"cell": {"a": 7.24, "b": 12.52, "c": 7.479, "beta": 108.74}, "sites": [["K", "2a", 0, 0, 0], ["K", "4g", 0, 0.3246, 0], ["Pa", "2d", 0, 0.5, 0.5], ["Sn", "4h", 0, 0.1653, 0.5], ["S", "4i", 0.2609, 0, 0.7071], ["S", "8j", 0.2228, 0.3454, 0.7049]], "relaxed_in": "r²SCAN+rVV10", "starting_structure": "a calculated one from the Alexandria database"}, "values": {"band_gap_eV": 2.06, "gap_type": "indirect", "valence_top_at": "zone-boundary point k = (0, 0, 0.5)", "conduction_bottom_at": "zone-boundary point k = (0, 1, 0.5)", "least_direct_gap_eV": 2.17, "least_direct_gap_at": "zone-boundary point k = (0, 0, 0.5)", "band_gap_with_spin_orbit_eV": 1.96, "least_direct_gap_with_spin_orbit_eV": 2.06}, "ground_state": {"method": "r²SCAN+rVV10", "program": "dft", "energy_above_hull_meV_per_atom": 0, "band_gap_eV": 1.28, "band_gap_with_spin_orbit_eV": 1.12, "magnetic_order": "none"}, "run_times": {"this_property": ["HSE06 single point with band energies, 2 runs (12 atoms): 50 s (18 k-points, bands at 2 k-points) and 3.5 min (60 k-points, bands at 5 k-points) on 16 vCPUs (Intel Xeon).", "HSE06+SOC single point with band energies (12 atoms, 18 k-points, bands at 2 k-points): 9.3 min on 16 vCPUs (Intel Xeon).", "Together these used 3.6 vCPU-hours."]}}